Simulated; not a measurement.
{"series": "on several surfaces: H₂O dissociates at a bond to H", "what_changes": "the surface", "about": "These values are gathered from the members' own records, and the series may have further members that aren't given here. A pair of members is compared in the methods that have both. The methods disagree on it if two put it in opposite orders, each by more than any stated margin, and it's otherwise too close to tell if one is within that margin. Signs are counted likewise. A percentage is null where the mean size is within the margin. Agreement between methods doesn't show that they're right.", "quantities": [{"quantity": "the barrier from the lowest earlier minimum on the surface to the saddle, in eV"}, {"quantity": "the largest rise on the whole way from the reactants to the products, any desorption included, in eV"}, {"quantity": "the saddle's energy from the gas, in eV"}, {"quantity": "the adsorption energy, in eV", "methods_and_checks": [{"for": ["Mo(110), with half a layer of O in threefold hollows (2×1)", "Ru(0001), with a quarter layer of O in hcp hollows (2×2)", "W(110), with half a layer of O in threefold hollows (2×1)", "bare Ag(111)", "bare Al(111)", "bare Au(111)", "bare Cu(100)", "bare Cu(110)", "bare Cu(111)", "bare Ir(111)", "bare Mo(110)", "bare Nb(110)", "bare Pt(111)", "bare Re(0001)", "bare Rh(111)", "bare Ru(0001)", "bare Ta(110)", "bare TiN(100)", "bare W(110)", "bare cubic TaN(100), distorted"], "about": "Plane-wave PAW DFT on slabs in the DFT code, with no zero-point terms. A learned potential proposed the structures, r²SCAN+rVV10 converged them, and any other method is a single point on those. This sort of step missed our check against measurements. Against 10 barriers from the gas to the dissociation of H₂, CH₄ and NH₃ on elemental metals, derived from experiments, r²SCAN+rVV10 was off by 0.34 eV on average (55% of their mean size), and too low in 9. Of 24 differences over 0.3 eV between those cases, r²SCAN+rVV10 had the right sign in 24, and was off by 0.26 eV (35%) on average. Most of the references are for a rigid face, where ours relaxes. That of H₂ on Ru is on the way in from the gas, where ours is a later saddle. No precursor was checked. RPBE has no dispersion term, so can put a state that dispersion binds, as it does a large adsorbed molecule, far too high. The methods' agreement is therefore also counted without it."}, {"for": ["bare Co(0001)", "bare Ni(111)", "bare Pd(111)", "bare RuO₂(110)", "bare Ti(0001)"], "about": "Plane-wave PAW DFT on slabs in the DFT code, with no zero-point terms. A learned potential proposed the structures, r²SCAN+rVV10 converged them, and any other method is a single point on those. This sort of step missed our check against measurements. Against 10 barriers from the gas to the dissociation of H₂, CH₄ and NH₃ on elemental metals, derived from experiments, r²SCAN+rVV10 was off by 0.34 eV on average (55% of their mean size), and too low in 9. Of 24 differences over 0.3 eV between those cases, r²SCAN+rVV10 had the right sign in 24, and was off by 0.26 eV (35%) on average. Most of the references are for a rigid face, where ours relaxes. That of H₂ on Ru is on the way in from the gas, where ours is a later saddle. No precursor was checked. The methods' agreement is therefore also counted without them."}, {"for": ["bare GaAs(110)", "bare Ge(100), with buckled dimers (p(2×2))", "bare InAs(110)", "bare InP(110)", "bare MgO(100)", "bare monoclinic WO₃(001)", "bare rutile TiO₂(110)", "bare β-Ga₂O₃(010)"], "about": "Plane-wave PAW DFT on slabs in the DFT code, with no zero-point terms. A learned potential proposed the structures, r²SCAN+rVV10 converged them, and any other method is a single point on those. This sort of step missed our check against measurements. Against 2 measured activation energies of water's and methanol's sticking on Si(001), with zero-point terms added, r²SCAN+rVV10 was off by 0.45 eV on average (123% of their mean size), and too low in each. On the same structures the error was 0.27 eV (74%) in HSE06-D3(BJ), 0.33 eV (92%) in rev-vdW-DF2, 0.15 eV (40%) in RPBE. An apparent activation energy of sticking is only a rough measure of the saddle's energy from the gas. No precursor was checked. RPBE has no dispersion term, so can put a state that dispersion binds, as it does a large adsorbed molecule, far too high. The methods' agreement is therefore also counted without it."}], "members": [{"member": "Mo(110), with half a layer of O in threefold hollows (2×1)", "r²SCAN+rVV10": -0.78, "rev-vdW-DF2": -0.66, "RPBE": -0.18}, {"member": "Ru(0001), with a quarter layer of O in hcp hollows (2×2)", "r²SCAN+rVV10": -1.01, "rev-vdW-DF2": -0.84, "RPBE": -0.34}, {"member": "W(110), with half a layer of O in threefold hollows (2×1)", "r²SCAN+rVV10": -0.74, "rev-vdW-DF2": -0.62, "RPBE": -0.13}, {"member": "bare Ag(111)", "r²SCAN+rVV10": -0.35, "rev-vdW-DF2": -0.24, "RPBE": 0.05}, {"member": "bare Al(111)", "r²SCAN+rVV10": -0.42, "rev-vdW-DF2": -0.37, "RPBE": -0.06}, {"member": "bare Au(111)", "r²SCAN+rVV10": -0.33, "rev-vdW-DF2": -0.22, "RPBE": 0.09}, {"member": "bare Co(0001)", "r²SCAN+rVV10": -0.54, "rev-vdW-DF2": -0.43, "RPBE": -0.04}, {"member": "bare Cu(100)", "r²SCAN+rVV10": -0.49, "rev-vdW-DF2": -0.35, "RPBE": 0.0}, {"member": "bare Cu(110)", "r²SCAN+rVV10": -0.62, "rev-vdW-DF2": -0.47, "RPBE": -0.11}, {"member": "bare Cu(111)", "r²SCAN+rVV10": -0.43, "rev-vdW-DF2": -0.29, "RPBE": 0.07}, {"member": "bare GaAs(110)", "r²SCAN+rVV10": -0.97, "HSE06-D3(BJ)": -0.92, "rev-vdW-DF2": -0.8, "RPBE": -0.42, "ωB97M-V": -0.93}, {"member": "bare Ge(100), with buckled dimers (p(2×2))", "r²SCAN+rVV10": -0.65, "HSE06-D3(BJ)": -0.57, "rev-vdW-DF2": -0.48, "RPBE": -0.19}, {"member": "bare InAs(110)", "r²SCAN+rVV10": -0.88, "HSE06-D3(BJ)": -0.82, "rev-vdW-DF2": -0.72, "RPBE": -0.4, "ωB97M-V": -0.84}, {"member": "bare InP(110)", "r²SCAN+rVV10": -0.99, "HSE06-D3(BJ)": -0.92, "rev-vdW-DF2": -0.84, "RPBE": -0.49, "ωB97M-V": -0.94}, {"member": "bare Ir(111)", "r²SCAN+rVV10": -0.65, "rev-vdW-DF2": -0.48, "RPBE": -0.03}, {"member": "bare MgO(100)", "r²SCAN+rVV10": -0.65, "HSE06-D3(BJ)": -0.63, "rev-vdW-DF2": -0.54, "RPBE": -0.2, "ωB97M-V": -0.58}, {"member": "bare Mo(110)", "r²SCAN+rVV10": -0.8, "rev-vdW-DF2": -0.68, "RPBE": -0.29}, {"member": "bare Nb(110)", "r²SCAN+rVV10": -0.85, "rev-vdW-DF2": -0.68, "RPBE": -0.22}, {"member": "bare Ni(111)", "r²SCAN+rVV10": -0.59, "rev-vdW-DF2": -0.43, "RPBE": -0.02}, {"member": "bare Pd(111)", "note": "Its own record lists a doubt.", "r²SCAN+rVV10": -0.53, "rev-vdW-DF2": -0.39, "RPBE": 0.01}, {"member": "bare Pt(111)", "note": "Its own record lists a doubt.", "r²SCAN+rVV10": -0.51, "rev-vdW-DF2": -0.37, "RPBE": 0.05}, {"member": "bare Re(0001)", "r²SCAN+rVV10": -0.71, "rev-vdW-DF2": -0.58, "RPBE": -0.17}, {"member": "bare Rh(111)", "note": "Its own record lists a doubt.", "r²SCAN+rVV10": -0.63, "rev-vdW-DF2": -0.5, "RPBE": -0.06}, {"member": "bare Ru(0001)", "r²SCAN+rVV10": -0.74, "rev-vdW-DF2": -0.6, "RPBE": -0.15}, {"member": "bare RuO₂(110)", "note": "Its own record lists a doubt.", "r²SCAN+rVV10": -1.42, "rev-vdW-DF2": -1.27, "RPBE": -0.67}, {"member": "bare Ta(110)", "r²SCAN+rVV10": -0.88, "rev-vdW-DF2": -0.68, "RPBE": -0.2}, {"member": "bare Ti(0001)", "note": "Its own record lists a doubt. The program warned of one of its states in rev-vdW-DF2.", "r²SCAN+rVV10": -0.7, "rev-vdW-DF2": -0.83, "RPBE": -0.38}, {"member": "bare TiN(100)", "note": "Its own record lists a doubt. The program warned of one of its states in RPBE.", "r²SCAN+rVV10": -0.72, "rev-vdW-DF2": -0.61, "RPBE": -0.18}, {"member": "bare W(110)", "r²SCAN+rVV10": -0.86, "rev-vdW-DF2": -0.72}, {"member": "bare cubic TaN(100), distorted", "note": "Its own record lists a doubt. The program warned of one of its states in rev-vdW-DF2 and RPBE.", "r²SCAN+rVV10": -1.1, "rev-vdW-DF2": -0.93, "RPBE": -0.45}, {"member": "bare monoclinic WO₃(001)", "note": "Its own record lists a doubt.", "r²SCAN+rVV10": -1.24, "HSE06-D3(BJ)": -1.01, "rev-vdW-DF2": -1.06, "RPBE": -0.38, "ωB97M-V": -1.17}, {"member": "bare rutile TiO₂(110)", "r²SCAN+rVV10": -1.13, "HSE06-D3(BJ)": -1.06, "rev-vdW-DF2": -0.97, "RPBE": -0.4, "ωB97M-V": -1.1}, {"member": "bare β-Ga₂O₃(010)", "r²SCAN+rVV10": -1.75, "HSE06-D3(BJ)": -1.65, "rev-vdW-DF2": -1.53, "RPBE": -1.03, "ωB97M-V": -1.65}]}, {"quantity": "the reaction energy, in eV", "methods_and_checks": [{"for": ["Mo(110), with half a layer of O in threefold hollows (2×1)", "Ru(0001), with a quarter layer of O in hcp hollows (2×2)", "W(110), with half a layer of O in threefold hollows (2×1)", "bare Ag(111)", "bare Al(111)", "bare Au(111)", "bare Cu(100)", "bare Cu(110)", "bare Cu(111)", "bare Ir(111)", "bare Mo(110)", "bare Nb(110)", "bare Pt(111)", "bare Re(0001)", "bare Rh(111)", "bare Ru(0001)", "bare Ta(110)", "bare TiN(100)", "bare W(110)", "bare cubic TaN(100), distorted"], "about": "Plane-wave PAW DFT on slabs in the DFT code, with no zero-point terms. A learned potential proposed the structures, r²SCAN+rVV10 converged them, and any other method is a single point on those. This sort of step missed our check against measurements. Against 10 barriers from the gas to the dissociation of H₂, CH₄ and NH₃ on elemental metals, derived from experiments, r²SCAN+rVV10 was off by 0.34 eV on average (55% of their mean size), and too low in 9. Of 24 differences over 0.3 eV between those cases, r²SCAN+rVV10 had the right sign in 24, and was off by 0.26 eV (35%) on average. Most of the references are for a rigid face, where ours relaxes. That of H₂ on Ru is on the way in from the gas, where ours is a later saddle. No precursor was checked. RPBE has no dispersion term, so can put a state that dispersion binds, as it does a large adsorbed molecule, far too high. The methods' agreement is therefore also counted without it."}, {"for": ["bare Co(0001)", "bare Ni(111)", "bare Pd(111)", "bare RuO₂(110)", "bare Ti(0001)"], "about": "Plane-wave PAW DFT on slabs in the DFT code, with no zero-point terms. A learned potential proposed the structures, r²SCAN+rVV10 converged them, and any other method is a single point on those. This sort of step missed our check against measurements. Against 10 barriers from the gas to the dissociation of H₂, CH₄ and NH₃ on elemental metals, derived from experiments, r²SCAN+rVV10 was off by 0.34 eV on average (55% of their mean size), and too low in 9. Of 24 differences over 0.3 eV between those cases, r²SCAN+rVV10 had the right sign in 24, and was off by 0.26 eV (35%) on average. Most of the references are for a rigid face, where ours relaxes. That of H₂ on Ru is on the way in from the gas, where ours is a later saddle. No precursor was checked. The methods' agreement is therefore also counted without them."}, {"for": ["bare GaAs(110)", "bare GaN(10-10)", "bare Ge(100), with buckled dimers (p(2×2))", "bare InAs(110)", "bare InP(110)", "bare monoclinic WO₃(001)", "bare rutile TiO₂(110)", "bare β-Ga₂O₃(010)"], "about": "Plane-wave PAW DFT on slabs in the DFT code, with no zero-point terms. A learned potential proposed the structures, r²SCAN+rVV10 converged them, and any other method is a single point on those. This sort of step missed our check against measurements. Against 2 measured activation energies of water's and methanol's sticking on Si(001), with zero-point terms added, r²SCAN+rVV10 was off by 0.45 eV on average (123% of their mean size), and too low in each. On the same structures the error was 0.27 eV (74%) in HSE06-D3(BJ), 0.33 eV (92%) in rev-vdW-DF2, 0.15 eV (40%) in RPBE. An apparent activation energy of sticking is only a rough measure of the saddle's energy from the gas. No precursor was checked. RPBE has no dispersion term, so can put a state that dispersion binds, as it does a large adsorbed molecule, far too high. The methods' agreement is therefore also counted without it."}], "members": [{"member": "Mo(110), with half a layer of O in threefold hollows (2×1)", "r²SCAN+rVV10": -1.78, "rev-vdW-DF2": -1.54, "RPBE": -0.8}, {"member": "Ru(0001), with a quarter layer of O in hcp hollows (2×2)", "r²SCAN+rVV10": -0.74, "rev-vdW-DF2": -0.54, "RPBE": 0.16}, {"member": "W(110), with half a layer of O in threefold hollows (2×1)", "r²SCAN+rVV10": -1.85, "rev-vdW-DF2": -1.58, "RPBE": -0.88}, {"member": "bare Ag(111)", "r²SCAN+rVV10": 0.35, "rev-vdW-DF2": 0.66, "RPBE": 1.27}, {"member": "bare Al(111)", "r²SCAN+rVV10": -0.98, "rev-vdW-DF2": -0.93, "RPBE": -0.33}, {"member": "bare Au(111)", "r²SCAN+rVV10": 0.98, "rev-vdW-DF2": 1.27, "RPBE": 2.02}, {"member": "bare Co(0001)", "r²SCAN+rVV10": -1.45, "rev-vdW-DF2": -0.95, "RPBE": -0.28}, {"member": "bare Cu(100)", "r²SCAN+rVV10": -0.81, "rev-vdW-DF2": -0.36, "RPBE": 0.23}, {"member": "bare Cu(110)", "r²SCAN+rVV10": -0.91, "rev-vdW-DF2": -0.54, "RPBE": -0.06}, {"member": "bare Cu(111)", "r²SCAN+rVV10": -0.64, "rev-vdW-DF2": -0.22, "RPBE": 0.43}, {"member": "bare GaAs(110)", "r²SCAN+rVV10": -0.54, "HSE06-D3(BJ)": -0.45, "rev-vdW-DF2": -0.35, "RPBE": 0.0, "ωB97M-V": -0.5}, {"member": "bare GaN(10-10)", "r²SCAN+rVV10": -2.49, "HSE06-D3(BJ)": -2.46, "rev-vdW-DF2": -2.25, "RPBE": -1.9, "ωB97M-V": -2.5}, {"member": "bare Ge(100), with buckled dimers (p(2×2))", "r²SCAN+rVV10": -1.29, "HSE06-D3(BJ)": -1.12, "rev-vdW-DF2": -0.9, "RPBE": -0.63}, {"member": "bare InAs(110)", "r²SCAN+rVV10": -0.15, "HSE06-D3(BJ)": -0.05, "rev-vdW-DF2": -0.01, "RPBE": 0.27, "ωB97M-V": -0.13}, {"member": "bare InP(110)", "r²SCAN+rVV10": -0.48, "HSE06-D3(BJ)": -0.4, "rev-vdW-DF2": -0.36, "RPBE": -0.06, "ωB97M-V": -0.46}, {"member": "bare Ir(111)", "note": "In RPBE another of its products lies lower.", "rev-vdW-DF2": -0.1, "RPBE": 0.5}, {"member": "bare Mo(110)", "r²SCAN+rVV10": -2.36, "rev-vdW-DF2": -2.09, "RPBE": -1.43}, {"member": "bare Nb(110)", "r²SCAN+rVV10": -3.3, "rev-vdW-DF2": -2.9, "RPBE": -2.26}, {"member": "bare Ni(111)", "r²SCAN+rVV10": -1.24, "rev-vdW-DF2": -0.76, "RPBE": -0.06}, {"member": "bare Pd(111)", "note": "Its own record lists a doubt. In RPBE another of its products lies lower.", "r²SCAN+rVV10": -0.29, "rev-vdW-DF2": -0.04, "RPBE": 0.7}, {"member": "bare Pt(111)", "note": "Its own record lists a doubt. In RPBE another of its products lies lower.", "r²SCAN+rVV10": 0.06, "RPBE": 0.94}, {"member": "bare Re(0001)", "r²SCAN+rVV10": -1.79, "rev-vdW-DF2": -1.43, "RPBE": -0.73}, {"member": "bare Rh(111)", "note": "Its own record lists a doubt. In RPBE another of its products lies lower.", "r²SCAN+rVV10": -0.77, "rev-vdW-DF2": -0.51, "RPBE": 0.2}, {"member": "bare Ru(0001)", "r²SCAN+rVV10": -1.33, "rev-vdW-DF2": -1.11, "RPBE": -0.43}, {"member": "bare RuO₂(110)", "note": "Its own record lists a doubt.", "r²SCAN+rVV10": -1.55, "rev-vdW-DF2": -1.3, "RPBE": -0.7}, {"member": "bare Ta(110)", "r²SCAN+rVV10": -3.51, "rev-vdW-DF2": -3.01, "RPBE": -2.4}, {"member": "bare Ti(0001)", "note": "Its own record lists a doubt. The program warned of one of its states in rev-vdW-DF2.", "r²SCAN+rVV10": -3.95, "rev-vdW-DF2": -3.85, "RPBE": -3.12}, {"member": "bare TiN(100)", "note": "Its own record lists a doubt.", "r²SCAN+rVV10": -1.14, "rev-vdW-DF2": -0.79, "RPBE": -0.43}, {"member": "bare W(110)", "r²SCAN+rVV10": -2.35, "rev-vdW-DF2": -2.01, "RPBE": -1.35}, {"member": "bare cubic TaN(100), distorted", "note": "Its own record lists a doubt. The program warned of one of its states in rev-vdW-DF2 and RPBE.", "r²SCAN+rVV10": -2.45, "rev-vdW-DF2": -2.03, "RPBE": -1.62}, {"member": "bare monoclinic WO₃(001)", "note": "Its own record lists a doubt.", "r²SCAN+rVV10": -0.36, "HSE06-D3(BJ)": 0.0, "rev-vdW-DF2": -0.12, "RPBE": 0.82, "ωB97M-V": -0.3}, {"member": "bare rutile TiO₂(110)", "r²SCAN+rVV10": -1.24, "HSE06-D3(BJ)": -1.22, "rev-vdW-DF2": -1.05, "RPBE": -0.51, "ωB97M-V": -1.32}, {"member": "bare β-Ga₂O₃(010)", "r²SCAN+rVV10": -2.69, "HSE06-D3(BJ)": -2.6, "rev-vdW-DF2": -2.35, "RPBE": -1.87, "ωB97M-V": -2.7}]}]}